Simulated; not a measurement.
{"formula": "Cs3Eu2I2Br5", "space_group": "I4/mmm", "property": "band gap", "method": {"name": "HSE06, without phonons or spin–orbit coupling, but for the values that name the coupling", "program": "our DFT code", "known_error": "In our tests on three rock-salt chalcogenides of divalent europium, HSE06's gap was 1 to 1.5 eV narrower than the measured one, and we have no test on its other compounds."}, "notes": ["With divalent europium this gap depends on the code: VASP's is usually about 0.3 eV narrower than our DFT code's.", "That is with the moments along c, and is only an estimate, since a magnet's band edges may be other states in the two methods.", "The remaining notes are on the crystal's structure and ground state.", "r²SCAN can make the volume of a compound of divalent Eu 5% too small.", "r²SCAN puts europium's filled 4f states too high, so the real gap may be much wider than r²SCAN's.", "r²SCAN+rVV10 can choose the wrong magnetic order, or give one to a crystal that really has none."], "caution": "The crystal's structure or ground state is in some doubt; see the notes after the results.", "values": {"band_gap_eV": 3.17, "gap_type": "direct", "valence_top_at": "Γ", "conduction_bottom_at": "Γ", "least_direct_gap_eV": 3.17, "band_gap_with_spin_orbit_eV": 2.86}, "structure": {"cell": {"a": 5.844, "c": 30.574}, "sites": [["Cs", "2a", 0, 0, 0], ["Cs", "4e", 0, 0, 0.1756], ["Eu", "4e", 0, 0, 0.4032], ["I", "4e", 0, 0, 0.2994], ["Br", "2b", 0, 0, 0.5], ["Br", "8g", 0, 0.5, 0.0916]], "relaxed_in": "r²SCAN+rVV10", "starting_structure": "a guess, made by putting other elements into another crystal's structure, and relaxing or resizing it with learned potentials"}, "ground_state": {"method": "r²SCAN+rVV10", "program": "our DFT code", "energy_above_hull_meV_per_atom": 30, "band_gap_eV": 1.18, "band_gap_with_spin_orbit_eV": 0.87, "magnetic_order": "ferromagnetic", "kind_of_order_is_decided_in_this_method": false}, "notes_on_the_results": {"notes": ["Both edges belong to the majority spin.", "The gap with spin–orbit coupling is HSE06's, less the 0.31 eV that the coupling takes from the gap in r²SCAN+rVV10 on this structure.", "The remaining notes are on the crystal's structure and ground state.", "The magnetic order is undecided, since the lowest states are too close to rank with confidence."]}, "run_times": {"this_property": ["Our DFT code, HSE06 single point with band energies (12 atoms, 25 k-points, bands at 4 k-points, spin-polarised): 31 s on 16 vCPUs (Intel Xeon)."]}}